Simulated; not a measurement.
{"formula": "ScMn2Pt9", "space_group": "P4/mmm", "property": "orbital make-up of the electronic states", "method": {"name": "r²SCAN, with Löwdin's projections of the states", "program": "our DFT code", "known_error": "In our tests on 61 crystals, our DFT code and VASP agreed within 0.05 eV on a centre and 1 point on a share nine times in ten, but another choice of orbitals often changes a share by 10 to 60% of itself, and typically moves a centre by 0.1 eV, or by 0.3 for an early metal's d and 0.7 for a metal's p."}, "notes": ["Our DFT code projects the states on free atoms' orbitals, made orthogonal by Löwdin's method, and our own script averages over energy, so counts and shares are approximate.", "A shell's centre is the mean energy of the middle 80% of its filled states, over all its element's atoms, and its marks are the means around their 10% and 90% points. Its count includes its share of the bonds, so a formally empty shell has one too.", "Energies are from the Fermi level, and states are counted down to −12 eV, or −17 for Sc 3d. A shell may have gaps between its marks, so its centre is a mean and needn't be a level. Weight in a distant band can pull a mark far out, and the centre too.", "Densities of states are of both spins, and are converged to about 5%, except beside narrow peaks and in dips. Those at the Fermi level are averaged over about 0.1 eV, so beside a steep edge they take in its tail.", "The rest of the states lies in shells that aren't named, such as most elements' outer s, or in no orbital, as between the atoms. Most metals' empty p shells aren't projected on, so their neighbours' counts and shares take in part of that weight.", "The d shell of Sc is wide enough to take in part of the neighbours' states, so its weight in the filled states and at the Fermi level can be too high.", "These states are calculated without spin–orbit coupling, which would split Pt 5d.", "The remaining notes are on the crystal's structure and ground state.", "r²SCAN can give a metal moments that are too large, or that the real one lacks, and can choose the wrong order."], "caution": "The crystal's structure or ground state is in some doubt; see the notes after the results.", "values": {"filled_shells": {"Sc 3d": {"electrons_per_atom": 1.9, "centre_eV": -3.2, "lower_mark_eV": -6.0, "upper_mark_eV": -0.7}, "Mn 3d": {"electrons_per_atom": 5.5, "centre_eV": -2.9, "lower_mark_eV": -5.3, "upper_mark_eV": -1.0}, "Pt 5d": {"electrons_per_atom": 9.0, "centre_eV": -3.45, "lower_mark_eV": -5.8, "upper_mark_eV": -1.0}}, "states_at_the_fermi_level_per_eV_per_atom": 0.76, "mean_states_per_eV_per_atom_in_ranges_from_the_fermi_level": {"−1.5 to 0 eV": 0.95, "−0.3 to 0 eV": 0.73, "0 to 0.3 eV": 0.7, "0 to 1.5 eV": 0.29}, "shares_at_the_fermi_level_percent": {"Pt 5d": 81, "Mn 3d": 5, "Sc 3d": 2, "the rest": 12}, "states_at_the_fermi_level_per_eV_per_atom_of_its_element": {"Sc 3d": 0.21, "Mn 3d": 0.22, "Pt 5d": 0.83}}, "structure": {"cell": {"a": 3.934, "c": 11.802}, "sites": [["Sc", "1a", 0, 0, 0], ["Mn", "2g", 0, 0, 0.3365], ["Pt", "1c", 0.5, 0.5, 0], ["Pt", "2e", 0, 0.5, 0.5], ["Pt", "2h", 0.5, 0.5, 0.3349], ["Pt", "4i", 0, 0.5, 0.1704]], "relaxed_in": "r²SCAN", "starting_structure": "a calculated one from the Alexandria database"}, "ground_state": {"method": "r²SCAN", "program": "our DFT code", "energy_above_hull_meV_per_atom": 5, "magnetic_order": "ferromagnetic", "kind_of_order_is_decided_in_this_method": false}, "notes_on_the_results": {"notes": ["Within 1.5 eV of the Fermi level the density of states, per eV and atom and averaged over about 0.1 eV, is highest (1.34) at −0.90 eV. Within 1.5 eV of the Fermi level it is lowest (0.092) at +1.20 eV.", "The remaining notes are on the crystal's structure and ground state.", "The magnetic order is undecided, since the lowest states are too close to rank with confidence."]}, "run_times": {"this_property": ["Our DFT code, r²SCAN single point with density of states (12 atoms, 243 k-points, 1,734-point k-mesh for the density of states, spin-polarised): 53 s on 16 vCPUs (AMD EPYC)."]}}